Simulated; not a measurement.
{"formula": "NaIn2PaBr8", "space_group": "P2/m", "property": "effective masses", "method": {"name": "r²SCAN+rVV10 without spin–orbit coupling or phonons, as the bare bands' conductivity masses, averaged over each edge's carriers at 300 K", "program": "The DFT code and BoltzTraP2 26.3.1"}, "notes": ["A carrier's mass is the harmonic mean over directions.", "The distance to the next band is the least at one k-point, among the states within 0.1 eV of the edge.", "A density-of-states mass gives the effective density of states at 300 K, and can lie under the conductivity mass where a band isn't parabolic.", "Values are capped at 50 mₑ. A heavier mass is only rough, and the interpolation's noise can make it far too light.", "In reality an actinide's 5f bands are much changed by spin–orbit coupling and by correlation, which are left out, so the figures for any edge that is made of them are only a rough guide.", "Coordinates of k are in the reciprocal axes of the conventional cell.", "The remaining notes are on the crystal's structure and ground state.", "Few compounds of Pa have been made, so a missing competing phase is likelier than usual.", "Where empty 5f levels set the gap, that in r²SCAN+rVV10 can be far narrower than a hybrid functional's, and we haven't tested it against measurement.", "With spin–orbit coupling a gap in r²SCAN+rVV10 is usually too narrow, so it needn't be nearer the real one than the gap without."], "caution": "Some of these results are doubtful; see the notes after them.", "values": {"electron_mass_mₑ": "over 50", "electron_masses_by_direction_mₑ": {"at 3° from the normal to the bc plane": "over 50", "at 3° from c": "over 50", "along b": "over 50"}, "electron_density_of_states_mass_mₑ": 27, "effective_density_of_conduction_states_at_300_K_per_cm3": 3.6e+21, "conduction_bottom_at": "zone-boundary point k = (0.5, 0, −0.5)", "distance_to_the_next_conduction_band_eV": 0.18, "hole_mass_mₑ": 1.4, "hole_masses_by_direction_mₑ": {"at 5° from the normal to the ab plane": 0.99, "at 5° from a": 1.5, "along b": 2.1}, "hole_density_of_states_mass_mₑ": 1.3, "effective_density_of_valence_states_at_300_K_per_cm3": 3.8e+19, "valence_top_at": "zone-boundary point k = (0.5, 0, 0)", "distance_to_the_next_valence_band_eV": 0.38}, "structure": {"cell": {"a": 6.828, "b": 8.527, "c": 7.433, "beta": 90.65}, "sites": [["Na", "1a", 0, 0, 0], ["In", "2l", 0.5, 0.2409, 0.5], ["Pa", "1b", 0, 0.5, 0], ["Br", "2m", 0.2547, 0, 0.3294], ["Br", "2n", 0.1823, 0.5, 0.3207], ["Br", "4o", 0.2478, 0.2711, 0.8793]], "relaxed_in": "r²SCAN+rVV10", "starting_structure": "a calculated one from the Alexandria database"}, "ground_state": {"method": "r²SCAN+rVV10", "program": "dft", "energy_above_hull_meV_per_atom": 83, "magnetic_order": "none"}, "notes_on_the_results": {"notes": ["The conduction band comes within 0.02 eV of its bottom at the zone-boundary point k = (0.5, 0, 0) too.", "Electrons, whose edge lies at the zone-boundary point k = (0.5, 0, −0.5): 810 mₑ at 3° from the normal to the bc plane, 1700 at 3° from c and 2200 along b, with a harmonic mean of 1300. Their band comes within 0.02 eV of that edge at the zone-boundary point k = (0.5, 0, 0), where the gap counts as direct. Their density-of-states mass, with all bands and valleys, is 27.3 mₑ. At the edge's own wavevector, the next band lies 0.20 eV higher. Among the states within 0.1 eV of the edge, that vertical distance falls to about 0.18 eV.", "The gap of these bands, 0.47 eV, is well under HSE06's with spin–orbit coupling, 1.13, so their edges may be other states than the real ones, or have other shapes."], "on_the_method": {"known_error": "We have no test on bands as narrow as its electrons', whose masses depend strongly on the functional, and whose real carriers often hop as small polarons."}}, "run_times": {"this_property": ["r²SCAN+rVV10 single point with band energies, 5 runs (12 atoms, 54 k-points): from 9 s (bands at 40 k-points) to 34 s (bands at 320 k-points) on 16 vCPUs, summing to 92 s.", "BoltzTraP2, band interpolation and Boltzmann transport (12 atoms, 7 bands, 310 irreducible k-points): 4 s on 4 vCPUs (AMD EPYC).", "Together these used 25 vCPU-minutes."]}}